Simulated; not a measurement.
{"formula": "BaRhIrAs2", "space_group": "I-4m2", "property": "Bader charges", "method": {"name": "r²SCAN, with Bader's analysis of the density", "program": "our DFT code", "known_error": "In our tests on over 100 crystals, our DFT code's and VASP's mean charges of an element differed by 0.01 e in the median, and by about 0.3 e at most, in perchlorates, where our DFT code's match a calculation with all the electrons."}, "notes": ["A Bader charge is not an oxidation state: in a salt it's usually smaller, and in an alloy it also counts how the atoms share the space.", "Our own script averages the atoms' charges, and gives any maximum of the density on a bond between two like atoms of a non-metal or metalloid to those atoms.", "Electrons between the atoms, as in an electride, count as an atom's unless the density has a maximum there.", "The values leave out spin–orbit coupling."], "values": {"mean_charges_e": {"Ba": 1.29, "Rh": -0.2, "Ir": -0.5, "As": -0.29}, "mean_basin_volumes_Å3": {"Ba": 26.4, "Rh": 17.7, "Ir": 20.7, "As": 21.2}}, "structure": {"cell": {"a": 4.055, "c": 13.035}, "sites": [["Ba", "2a", 0, 0, 0], ["Rh", "2c", 0, 0.5, 0.25], ["Ir", "2d", 0, 0.5, 0.75], ["As", "4e", 0, 0, 0.3558]], "relaxed_in": "r²SCAN", "starting_structure": "a calculated one from the Alexandria database"}, "ground_state": {"method": "r²SCAN", "program": "our DFT code", "energy_above_hull_meV_per_atom": 0, "magnetic_order": "none"}, "run_times": {"this_property": ["Our DFT code, r²SCAN single point with Bader charges (5 atoms, 800 k-points): 25 s on 4 vCPUs (AMD EPYC)."]}}